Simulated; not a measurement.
{"formula": "BaMn2Si2O7", "space_group": "C2/c", "property": "dielectric response", "method": {"name": "r²SCAN+U (U = 1.7 eV on Mn) finite displacements for the vibrations and the Born charges, by forces and Berry phases, and HSE06 perturbation theory for the electronic permittivity, at 0 K, in its magnetic order", "program": "dft", "known_error": "In our tests of this method on magnetic insulators in which HSE06 gave a value, most of them with a U, the electronic permittivity was typically 5% from the measured one (12 crystals, whose mean errors reached 10%), and the static one typically 7% (15, many measured at room temperature, whose mean errors reached 21%)."}, "notes": ["Perturbation theory here doesn't take r²SCAN with spin, so the electronic permittivity is HSE06's, on the same structure.", "The indices and the reflectance, at normal incidence, hold well below the gap and above the vibrations, and the polarisability is by Clausius and Mossotti's relation. A single permittivity is a mean over directions, and the single index and the reflectance follow from the mean electronic permittivity. The principal indices are listed lowest first, and the birefringence is their spread.", "Tensors have x along a and y in the plane of a and b, and a Born tensor is that of the atom at its site's listed position, with a row for each direction of the field. An element's sites are numbered in the structure's order.", "The listed frequencies are harmonic, at Γ and transverse, with each degenerate set given once. Stability away from Γ wasn't calculated.", "The remaining notes are on the crystal's structure and ground state.", "In our tests on oxides of divalent Mn or Ni, the gap in r²SCAN with a U was mostly too narrow, by up to 1.8 eV.", "r²SCAN+U can choose the wrong magnetic order, or give one to a crystal that really has none."], "values": {"static_permittivity": 10.2, "electronic_permittivity": 2.95, "ionic_permittivity": 7.24, "refractive_index": 1.72, "principal_refractive_indices": [1.699, 1.723, 1.728], "birefringence": 0.029, "reflectance_below_the_gap": 0.07, "electronic_polarisability_Å3_per_formula_unit": 15.6, "static_permittivity_tensor": [[12.1, 0, -1.03], [0, 9.75, 0], [-1.03, 0, 8.71]], "electronic_permittivity_tensor": [[2.89, 0, 0.01], [0, 2.97, 0], [0.01, 0, 2.98]], "born_charges_e": [{"site": "Ba", "mean": 2.74, "tensor": [[2.57, 0.09, 0.02], [0.05, 2.75, 0.08], [0.03, 0.07, 2.91]]}, {"site": "Mn1", "mean": 2.23, "tensor": [[2.26, 0, -0.11], [0, 2.12, 0], [-0.04, 0, 2.32]]}, {"site": "Mn2", "mean": 2.07, "tensor": [[2.05, 0, -0.03], [0, 2.09, 0], [0.23, 0, 2.07]]}, {"site": "Mn3", "mean": 2.14, "tensor": [[2.1, 0.17, 0], [0.09, 2.16, 0], [-0.13, 0.04, 2.17]]}, {"site": "Si1", "mean": 3.02, "tensor": [[2.89, 0.19, 0.07], [0.03, 3.17, 0.17], [0.08, 0.16, 3.0]]}, {"site": "Si2", "mean": 3.06, "tensor": [[2.97, 0.23, 0.01], [-0.11, 3.3, -0.22], [-0.06, -0.14, 2.92]]}, {"site": "O1", "mean": -1.84, "tensor": [[-1.79, 0.36, 0.18], [0.33, -1.88, -0.1], [0.16, -0.1, -1.85]]}, {"site": "O2", "mean": -1.84, "tensor": [[-1.67, -0.63, -0.22], [-0.57, -1.78, -0.11], [-0.19, -0.14, -2.07]]}, {"site": "O3", "mean": -1.89, "tensor": [[-1.75, 0.16, -0.06], [0.19, -2.8, 0.11], [-0.04, 0.09, -1.11]]}, {"site": "O4", "mean": -1.91, "tensor": [[-2.01, 0.11, 0.43], [0.2, -1.75, 0.01], [0.43, 0.02, -1.95]]}, {"site": "O5", "mean": -1.88, "tensor": [[-1.93, 0.2, -0.45], [0.21, -1.67, 0.07], [-0.49, 0.09, -2.04]]}, {"site": "O6", "mean": -1.89, "tensor": [[-1.77, 0.09, -0.28], [0.13, -1.76, -0.04], [-0.31, -0.12, -2.13]]}, {"site": "O7", "mean": -1.88, "tensor": [[-1.76, 0.01, 0.36], [0.05, -1.85, -0.14], [0.42, -0.15, -2.04]]}], "infrared_active_frequencies_cm-1": [59, 75, 80, 84, 88, 88, 100, 101, 104, 115, 119, 123, 130, 136, 144, 149, 156, 174, 178, 184, 192, 203, 222, 238, 240, 249, 254, 263, 264, 292, 296, 313, 320, 336, 337, 393, 396, 403, 411, 420, 431, 434, 437, 468, 477, 477, 487, 507, 517, 533, 563, 582, 592, 705, 709, 842, 846, 886, 895, 903, 911, 914, 935, 942, 952, 960, 964, 966, 1008], "permittivity_that_each_adds": [0.0, 0.1, 0.91, 0.54, 0.17, 0.01, 0.67, 0.01, 0.42, 0.31, 0.07, 0.79, 0.06, 0.0, 0.25, 0.0, 0.2, 0.18, 0.11, 0.01, 0.16, 0.0, 0.05, 0.15, 0.12, 0.23, 0.0, 0.05, 0.1, 0.09, 0.03, 0.02, 0.0, 0.0, 0.15, 0.04, 0.0, 0.03, 0.01, 0.07, 0.0, 0.17, 0.02, 0.0, 0.04, 0.1, 0.06, 0.02, 0.03, 0.12, 0.0, 0.01, 0.01, 0.03, 0.0, 0.01, 0.07, 0.07, 0.0, 0.07, 0.01, 0.09, 0.05, 0.01, 0.0, 0.07, 0.04, 0.02, 0.0], "other_optical_frequencies_cm-1": [56, 57, 71, 71, 72, 81, 88, 90, 100, 107, 113, 114, 119, 121, 129, 134, 145, 149, 159, 160, 170, 175, 184, 207, 216, 220, 232, 247, 250, 253, 266, 272, 288, 290, 310, 312, 341, 346, 385, 394, 400, 409, 423, 434, 440, 443, 473, 475, 487, 498, 508, 519, 568, 568, 570, 585, 707, 710, 841, 844, 887, 895, 911, 911, 925, 935, 937, 937, 953, 958, 997, 1011], "highest_polar_longitudinal_frequency_cm-1": 1030}, "structure": {"cell": {"a": 7.306, "b": 12.991, "c": 14.007, "beta": 90.17}, "sites": [["Ba", "8f", 0.1972, 0.0168, 0.1212], ["Mn", "4e", 0, 0.2295, 0.25], ["Mn", "4e", 0, 0.7697, 0.25], ["Mn", "8f", 0.0328, 0.2334, 0.5094], ["Si", "8f", 0.1732, 0.3986, 0.6199], ["Si", "8f", 0.214, 0.3781, 0.1349], ["O", "8f", 0.0085, 0.3263, 0.8655], ["O", "8f", 0.0853, 0.2778, 0.1149], ["O", "8f", 0.087, 0.4831, 0.1207], ["O", "8f", 0.117, 0.1091, 0.9386], ["O", "8f", 0.1731, 0.1115, 0.2982], ["O", "8f", 0.2226, 0.1334, 0.7541], ["O", "8f", 0.2477, 0.3663, 0.5149]], "relaxed_in": "r²SCAN+U (U = 1.7 eV on Mn)", "starting_structure": "a calculated one from the Materials Project"}, "ground_state": {"method": "r²SCAN+U", "program": "dft", "energy_above_hull_meV_per_atom": 0, "magnetic_order": "ferrimagnetic"}, "notes_on_the_results": {"notes": ["Of the 7.24 that the ions add to the mean permittivity, 0.91 comes from the vibration at 80 cm⁻¹ (kinetic energy 53% Ba, 21% Mn and 19% O), 0.79 from that at 123 cm⁻¹ (43% O, 37% Mn and 15% Ba) and 0.67 from that at 100 cm⁻¹ (60% Ba, 19% O and 11% Mn). The polar vibrations' mean frequency, weighted by what each adds and taken over inverse squares, is 121 cm⁻¹.", "The lowest optical vibration's kinetic energy is 66% Ba, 14% O and 13% Mn, and the highest one's 56% O and 44% Si.", "The structure's symmetry forbids piezoelectricity.", "For comparison, the crystal was relaxed again and calculated wholly in PBEsol, with a U of 3.9 eV on Mn. Its volume there is 0.7% smaller. Its gap on the k-mesh is then 2.88 eV. That gives a mean electronic permittivity of 3.26 and a static one of 11.2, with the lowest vibration at 54 cm⁻¹. That relaxation, and any run in PBEsol with phonons or Berry phases, count in this record's times, but not in its values."]}, "run_times": {"this_property": ["r²SCAN+U finite-difference Γ-point phonons with their ground state (48 atoms, 16 k-points, spin-polarised): 21 min on 16 vCPUs (AMD EPYC).", "r²SCAN+U single point with Berry-phase polarisation, 73 runs (48 atoms, 32 k-points, spin-polarised): 32 to 72 s each on 16 vCPUs (AMD EPYC), summing to 64 min.", "HSE06 single point (48 atoms, 4 k-points, spin-polarised): 40 s on 16 vCPUs (AMD EPYC).", "HSE06 DFPT permittivity and Born charges with their ground state (48 atoms, 4 k-points, further k-points of its own for the field's response, spin-polarised): 8.1 min on 32 vCPUs (AMD EPYC).", "PBEsol+U single point, 2 runs (48 atoms, spin-polarised): 13 s (16 k-points) and 37 s (60 k-points) on 16 vCPUs (AMD EPYC).", "PBEsol+U relaxation (48 atoms, 16 k-points, spin-polarised, 6 steps): 31 s on 16 vCPUs (AMD EPYC).", "PBEsol+U single point with band energies, 2 runs (48 atoms, 60 k-points, spin-polarised): 41 s (bands at 10 k-points) and 87 s (bands at 57 k-points) on 16 vCPUs (AMD EPYC).", "PBEsol+U DFPT Γ-point phonons, permittivity and Born charges with their ground state (48 atoms, 30 k-points, further k-points of its own for the field's response, spin-polarised): 10 min on 16 vCPUs (AMD EPYC).", "Together these used 31 vCPU-hours."]}}